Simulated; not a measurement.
{"material": "amorphous Nb₅₅Ga₄₅ oxide", "family": "optical oxide films and glasses", "design": {"base": "Nb", "second": "Ga", "second_percent": 45, "third": null, "third_percent": 0, "fourth": null, "fourth_percent": 0}, "nominal_atomic_percent": {"Ga": 14.75, "Nb": 18.03, "O": 67.21}, "method": "One cell of this glass, which learned potentials quenched from the melt and DFT then relaxed. One cell's values scatter about the glass's. Springs kept the hot anions from pairing. So fast a quench leaves more disorder than a real glass has, and the composition may really crystallise or unmix. VASP then calculated the cells in r²SCAN+rVV10 at one k-point, without spin. A cell counts as relaxed if no force is over 0.15 eV/Å. A learned potential proposes how the ions follow a strain or a field, and directions in which it slides are pinned. That can leave one cell's modulus a fifth too high. The moduli are Voigt's averages, an upper bound. Neighbours are counted within 1.32 times the cation's usual distance to its three nearest anions, and their means are over the cations. The mean bond length averages each kind of bond's median. The formation energy is from the elements' crystals and molecules, whose runs had their own cutoff and k-meshes, with no correction. The electrons' responses are plain r²SCAN's. The spectrum is of independent electrons on a finer mesh, with the empty bands raised by HSE06's shift. Tauc's line is fitted where α is 30,000 to 200,000 per cm, and no gap is given where it ends well below the cells' lowest transitions. The index is at 633 nm, from ε∞ in a finite field, with that spectrum's dispersion.", "check_against_measurements": {"summary": "Against measurements on dense films and bulk glasses of oxides and oxynitrides, this method's mean error, and its root-mean-square error in a change, were: density 1% low and 5% (45 cases); Young's modulus 18% low and 21% (29 cases); index 1% high and 3% (34 cases); dielectric constant κ 3% low and 37% (76 cases); Tauc gap 13% low and 23% (31 cases, and 1 with no value). Over amorphous materials of all sorts, they were 1% high and 2% for 50 bond lengths, and 1% high and 13% for 53 coordination numbers. No formation energy or thermal conductivity was compared.", "properties": {"density": {"bar": "met", "least_change_taken_as_resolved": "12%"}, "Young's modulus": {"bar": "missed, with an error in a change of 21% (23% among films), against a bar of 11% and 64% for predicting no change", "least_change_taken_as_resolved": "26%"}, "refractive index": {"bar": "missed, with an error in a change of 4.1% among films, against a bar of 3.5% and 19% for predicting no change", "least_change_taken_as_resolved": "7%"}, "dielectric constant κ": {"bar": "missed, with an error in a change of 37% (45% among films), against a bar of 15% and 90% for predicting no change", "least_change_taken_as_resolved": "57%"}, "Tauc gap": {"bar": "missed, with an error in a change of 23%, against a bar of 9% and 39% for predicting no change", "least_change_taken_as_resolved": "26%"}, "mean bond length": {"bar": "missed, with an error in a change of 2.7% among films, against a bar of 2% and 22% for predicting no change", "least_change_taken_as_resolved": "4%"}, "mean coordination number": {"bar": "missed, with an error in a change of 13% (15% among films), against a bar of 10% and 69% for predicting no change", "least_change_taken_as_resolved": "17%"}}}, "atoms_in_the_cell": {"Ga": 14, "Nb": 18, "O": 66}, "density_g_per_cm3": 4.252, "youngs_modulus_gpa": 76.81, "mean_coordination": 5.156, "mean_bond_length_angstrom": 1.935, "formation_energy_ev_per_atom": -2.532, "bulk_modulus_gpa": 71.289, "shear_modulus_gpa": 29.085, "failures": [], "structure_from_the_learned_potential": {"cubic_cell_side_angstrom": 11.311, "positions_angstrom": {"Ga": [[7.674, 8.054, 11.237], [5.513, 4.116, 3.216], [5.065, 7.366, 3.723], [10.709, 2.218, 5.45], [7.691, 4.018, 5.281], [2.843, 3.741, 1.689], [5.77, 9.999, 1.824], [4.718, 4.711, 6.152], [7.63, 10.816, 10.395], [0.885, 1.36, 0.243], [10.282, 6.658, 6.382], [0.868, 9.255, 7.424], [3.59, 0.604, 0.49], [4.74, 0.457, 9.085]], "Nb": [[5.817, 5.673, 9.277], [2.777, 0.218, 6.072], [6.328, 10.377, 5.122], [9.051, 4.14, 8.499], [4.56, 6.724, 0.722], [7.134, 1.548, 7.619], [1.727, 8.094, 4.6], [10.797, 8.264, 1.601], [9.115, 11.02, 3.616], [10.654, 0.505, 8.338], [9.402, 1.994, 10.853], [2.293, 9.373, 10.669], [6.776, 7.268, 6.263], [2.321, 3.038, 4.652], [0.108, 5.221, 3.549], [8.507, 9.448, 7.787], [6.316, 2.58, 0.085], [8.747, 3.139, 2.614]], "O": [[9.246, 7.719, 0.723], [6.407, 6.764, 11.219], [0.415, 3.729, 5.01], [3.421, 5.247, 0.884], [1.596, 6.236, 4.32], [0.486, 7.752, 6.35], [4.312, 6.381, 10.076], [9.423, 0.122, 10.09], [9.82, 9.801, 2.373], [0.715, 8.759, 3.257], [6.812, 10.549, 3.285], [3.794, 10.532, 10.236], [10.587, 1.731, 1.011], [5.25, 8.212, 1.961], [10.059, 3.64, 10.028], [1.326, 1.532, 5.615], [0.929, 11.233, 7.586], [5.969, 4.118, 10.469], [9.128, 3.035, 4.672], [8.368, 1.294, 2.785], [4.843, 1.52, 10.684], [1.986, 9.705, 5.865], [6.234, 7.135, 8.045], [3.013, 4.167, 5.891], [5.099, 6.441, 5.571], [8.544, 10.158, 5.127], [6.804, 9.353, 6.844], [10.267, 4.134, 2.427], [10.198, 6.045, 4.661], [7.736, 5.773, 5.822], [6.971, 9.705, 0.419], [5.186, 5.871, 2.628], [1.817, 11.089, 0.327], [3.552, 1.493, 4.917], [4.467, 11.196, 1.83], [5.471, 1.996, 8.056], [7.453, 4.321, 3.22], [5.72, 2.927, 1.729], [2.475, 2.215, 0.692], [6.783, 0.767, 5.904], [10.428, 9.653, 8.051], [6.535, 11.231, 8.95], [0.105, 1.451, 9.84], [10.383, 2.045, 7.301], [3.78, 3.44, 3.266], [4.533, 10.507, 5.363], [8.265, 3.254, 0.69], [8.722, 0.074, 7.612], [3.513, 0.345, 7.707], [7.578, 1.061, 0.118], [10.192, 5.204, 7.487], [8.849, 7.798, 6.847], [1.461, 3.795, 2.897], [6.411, 8.314, 4.623], [5.108, 4.702, 7.907], [10.465, 0.681, 4.383], [0.538, 8.834, 0.215], [8.093, 8.963, 9.552], [7.851, 3.306, 7.037], [8.111, 2.333, 9.238], [7.889, 5.354, 9.15], [1.818, 8.862, 8.98], [0.046, 6.529, 2.086], [5.844, 3.755, 5.059], [3.453, 8.189, 4.047], [3.214, 8.09, 0.333]]}}, "structure_relaxed_by_dft": {"cubic_cell_side_angstrom": 11.31, "positions_angstrom": {"Ga": [[7.691, 8.053, 11.161], [5.535, 4.095, 3.224], [5.067, 7.35, 3.72], [10.728, 2.204, 5.452], [7.72, 4.035, 5.263], [2.844, 3.747, 1.694], [5.799, 9.993, 1.821], [4.727, 4.682, 6.164], [7.648, 10.806, 10.366], [0.888, 1.363, 0.249], [10.245, 6.662, 6.362], [0.86, 9.276, 7.394], [3.593, 0.577, 0.49], [4.745, 0.462, 9.086]], "Nb": [[5.808, 5.662, 9.292], [2.774, 0.233, 6.071], [6.289, 10.378, 5.142], [9.058, 4.144, 8.493], [4.558, 6.734, 0.724], [7.138, 1.569, 7.611], [1.718, 8.102, 4.586], [10.792, 8.25, 1.591], [9.08, 10.959, 3.675], [10.668, 0.54, 8.334], [9.401, 1.998, 10.853], [2.275, 9.364, 10.66], [6.755, 7.27, 6.279], [2.336, 3.06, 4.666], [0.098, 5.2, 3.544], [8.483, 9.514, 7.705], [6.318, 2.572, 0.105], [8.775, 3.096, 2.615]], "O": [[9.265, 7.729, 0.656], [6.402, 6.778, 11.177], [0.432, 3.739, 5.026], [3.393, 5.283, 0.913], [1.564, 6.24, 4.277], [0.457, 7.764, 6.314], [4.287, 6.351, 10.091], [9.442, 0.132, 10.069], [9.783, 9.727, 2.449], [0.746, 8.753, 3.21], [6.832, 10.548, 3.31], [3.788, 10.538, 10.23], [10.568, 1.717, 1.027], [5.267, 8.206, 1.969], [10.056, 3.636, 10.034], [1.321, 1.516, 5.552], [0.955, 11.256, 7.595], [5.983, 4.125, 10.511], [9.16, 3.019, 4.663], [8.413, 1.249, 2.792], [4.857, 1.511, 10.695], [1.972, 9.719, 5.845], [6.216, 7.134, 8.059], [2.993, 4.209, 5.91], [5.114, 6.416, 5.575], [8.503, 10.114, 5.222], [6.717, 9.356, 6.864], [10.277, 4.109, 2.388], [10.167, 6.008, 4.651], [7.75, 5.775, 5.868], [6.984, 9.695, 0.399], [5.218, 5.854, 2.622], [1.808, 11.079, 0.332], [3.596, 1.564, 4.992], [4.488, 11.194, 1.849], [5.476, 2.014, 8.08], [7.473, 4.286, 3.23], [5.72, 2.887, 1.755], [2.488, 2.211, 0.697], [6.763, 0.771, 5.898], [10.411, 9.709, 7.978], [6.55, 11.234, 8.914], [0.12, 1.466, 9.845], [10.415, 2.092, 7.317], [3.779, 3.46, 3.284], [4.485, 10.525, 5.329], [8.256, 3.235, 0.702], [8.726, 0.139, 7.595], [3.52, 0.357, 7.703], [7.591, 1.05, 0.099], [10.189, 5.224, 7.498], [8.827, 7.836, 6.821], [1.452, 3.779, 2.904], [6.39, 8.323, 4.638], [5.1, 4.689, 7.927], [10.423, 0.602, 4.476], [0.554, 8.84, 0.214], [8.107, 8.993, 9.489], [7.891, 3.303, 7.021], [8.108, 2.349, 9.242], [7.878, 5.344, 9.141], [1.804, 8.877, 8.963], [0.016, 6.522, 2.076], [5.861, 3.728, 5.073], [3.456, 8.159, 4.068], [3.236, 8.111, 0.339]]}}, "run_times": ["melt and quench on the learned potential PET-MAD-S 1.6 (with VASP's single points, to correct its pressure), 4 runs (98 atoms): 3,573 to 4,198 s each on 4 vCPUs (Intel Xeon).", "r²SCAN+rVV10 relaxation in VASP, 6 runs (97 to 98 atoms): 1,068 to 2,608 s each on 16 vCPUs (AMD EPYC, Intel Xeon).", "r²SCAN response to a field in VASP, 4 runs (97 to 98 atoms): 3,193 to 6,743 s each on 16 vCPUs (AMD EPYC).", "r²SCAN response to a field in VASP (again, by damped steps, as the Born charges had missed their sum rule), 3 runs (97 to 98 atoms): 7,053 to 7,201 s each on 16 vCPUs (AMD EPYC, Intel Xeon).", "r²SCAN+rVV10 force constants in VASP, 4 runs (97 to 98 atoms): 1,333 to 1,748 s each on 16 vCPUs (AMD EPYC).", "r²SCAN+rVV10 elastic constants in VASP, 6 runs (97 to 98 atoms): 2,208 to 4,363 s each on 16 vCPUs (AMD EPYC, Intel Xeon).", "HSE06 levels in VASP, 4 runs (97 to 98 atoms): 290 to 619 s each on 16 vCPUs (AMD EPYC, Intel Xeon).", "r²SCAN optical spectrum in VASP, 4 runs (97 to 98 atoms): 877 to 2,735 s each on 16 vCPUs (AMD EPYC, Intel Xeon).", "melt and quench on the learned potential PET-MAD-S 1.6 (with VASP's single points, to correct its pressure), 2 runs (97 atoms): 2,340 to 2,925 s each on 16 vCPUs (Intel Xeon)."]}